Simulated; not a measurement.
{"formula": "BaCe(CO3)2F", "space_group": "R-3m", "property": "surface energy and band edges", "of": {"face": "(1 0 -1 4)", "termination": "O, with 2 O (out of CO2) at 0.91 Å, half a plane of C at 1.18 Å, C (out of CO2) at 1.48 Å, 2 O at 1.75 Å, F at 2.14 Å and O at 2.66 Å beneath it as cut"}, "method": {"name": "r²SCAN+U (U = 1 eV on Ce) on a slab", "program": "dft", "known_error": "We haven't tested such a face's values against measurement."}, "notes": ["The slab was started in the crystal's magnetic order, and no other was tried at the face.", "The surface stress is rough: in our test on one face of a metal, it went from 0.8 to 1.9 N/m with the mesh and the thickness.", "The moments are sizes, for each element's outermost atoms, however deep those lie. Each is within a sphere whose radius is about 0.4 of its atom's shortest bond, so a change in that bond at the face changes the value by that alone.", "The cut isn't flat, but goes round some atoms.", "The cut breaks 16.9 Ba–O (2.82 to 2.96 Å), 8.4 Ce–O (2.49 to 2.64 Å) and 2.8 Ba–F (3.00 Å) bonds per nm², for the two new faces together.", "The slab is bare and stoichiometric. A learned potential (PET-OMat) chose its cut and starting positions, from which r²SCAN+U relaxed it, with its middle held. A reconstruction may have been missed.", "The remaining notes are on the crystal's structure and ground state.", "In our tests on UO₂, CeO₂ and CeF₃, the gap in r²SCAN+U was about 1 to 3 eV too narrow (against the measured gaps in Chen and Kaltsoyannis, J. Phys. Chem. C 126, 11426, 2022; Lukens et al., Chemical Science, 2023; and Itoh et al., Journal of Luminescence, 2009).", "r²SCAN+U can choose the wrong magnetic order, or give one to a crystal that really has none."], "caution": "Some of these results are doubtful; see the notes after them.", "values": {"surface_energy_J_per_m2": 0.6, "ionisation_energy_eV": null, "electron_affinity_eV": null, "highest_filled_level_of_the_slab_below_the_vacuum_eV": 5.11, "tensile_surface_stress_averaged_over_directions_N_per_m": 0.6, "outer_atoms_move_out_from_slab_middle_A": {"O": -1.45}, "moment_within_spheres_of_topmost_atoms_μB": {"Ce": 0.94}, "their_moment_within_spheres_in_the_crystal_μB": {"Ce": 0.94}}, "structure": {"cell": {"a": 5.078, "c": 38.152}, "sites": [["Ba", "3a", 0, 0, 0], ["Ba", "3b", 0, 0, 0.5], ["Ce", "6c", 0, 0, 0.2449], ["C", "6c", 0, 0, 0.1075], ["C", "6c", 0, 0, 0.3734], ["O", "18h", 0.1459, 0.8541, 0.3727], ["O", "18h", 0.1457, 0.8543, 0.1066], ["F", "6c", 0, 0, 0.1837]], "relaxed_in": "r²SCAN+U (U = 1 eV on Ce)", "starting_structure": "a measured one from the Crystallography Open Database", "slab": {"atoms": 66, "thickness_A": 12.0, "surface_cell": {"a": 5.08, "b": 14.0, "gamma": 90.0}}}, "ground_state": {"method": "r²SCAN+U", "program": "dft", "energy_above_hull_meV_per_atom": 2, "magnetic_order": "ferromagnetic", "kind_of_order_is_decided_in_this_method": false}, "notes_on_the_results": {"notes": ["Relaxing moves O atoms by up to 2.2 Å, so the values are of a face that has rearranged, and may no longer end as it was cut.", "A thicker slab gave no result, so no band edges are given, and its other values are from one thin slab alone. A run needed more time or memory than it was given.", "In the slab, the orbitals that have a U started from the crystal's own filling. The free atoms were slightly shaken. Some or all of the outer Ce ions ended in another filling than the crystal's. The outer ions' other fillings weren't searched, and one may lie lower.", "The remaining notes are on the crystal's structure and ground state.", "The magnetic order is undecided, since the lowest states are too close to rank with confidence."]}, "run_times": {"this_property": ["The learned potential PET-OMat, first guess at the structure, which DFT may not use (22 atoms): 12 s on 4 vCPUs (AMD EPYC).", "The learned potential PET-OMat, screening and relaxations of candidate slabs, 4 runs: from 2.2 min (at most 96 atoms, 1 face) to 9.8 min (at most 96 atoms, 9 faces) on 16 vCPUs (AMD EPYC), summing to 23 min.", "r²SCAN+U relaxation in a fixed cell, with its SCF unconverged, 4 runs (spin-polarised): from 24 min (66 atoms, 8 k-points, cell with vacuum) to 30 min (88 atoms, 4 k-points, cell with vacuum) on 16 vCPUs (Intel Xeon), summing to 1.7 h.", "r²SCAN+U relaxation in a fixed cell, with its SCF unconverged, 2 runs (110 atoms, 8 k-points, spin-polarised, cell with vacuum, 6 steps): 95 min to 3.3 h each on 32 vCPUs (Intel Xeon).", "r²SCAN+U relaxation in a fixed cell, 4 runs (spin-polarised): from 25 min (44 atoms, 24 k-points, 6 steps) to 2.0 h (88 atoms, 4 k-points, cell with vacuum, 13 steps) on 32 vCPUs, summing to 5.6 h.", "r²SCAN+U relaxation in a fixed cell, 6 runs (spin-polarised): from 5.9 min (22 atoms, 56 k-points, 5 steps) to 45 min (88 atoms, 8 k-points, cell with vacuum, 7 steps) on 16 vCPUs (Intel Xeon), summing to 2.1 h.", "r²SCAN+U single point, 2 runs (22 atoms, spin-polarised): 94 s (64 k-points) and 1.7 min (56 k-points) on 4 vCPUs (Intel Xeon).", "r²SCAN+U single point, 10 runs (spin-polarised): from 63 s (44 atoms, 24 k-points) to 11 min (88 atoms, 12 k-points, cell with vacuum) on 16 vCPUs (Intel Xeon), summing to 54 min.", "r²SCAN+U single point with band energies (88 atoms, 12 k-points, bands at 29 k-points, spin-polarised, cell with vacuum): 30 min on 32 vCPUs (Intel Xeon).", "r²SCAN+U single point with band energies (22 atoms, 32 k-points, bands at 1 k-point, spin-polarised): 32 s on 4 vCPUs (Intel Xeon).", "HSE06 single point with band energies (22 atoms, 32 k-points, bands at 1 k-point, spin-polarised): 2.9 min on 16 vCPUs (AMD EPYC).", "HSE06 single point (44 atoms, 6 k-points, spin-polarised, cell with vacuum): 94 min on 16 vCPUs (Intel Xeon).", "r²SCAN+U relaxation in a fixed cell, out of memory (110 atoms, 8 k-points, spin-polarised, cell with vacuum): 12 s on 32 vCPUs (Intel Xeon).", "Together these used 459 vCPU-hours.", "These runs were for 5 cuts of its faces together."]}}